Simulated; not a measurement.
{"formula": "Li2TlPuO6", "space_group": "R3", "property": "refractive index and optical absorption", "method": {"name": "r²SCAN by independent particles, moved to HSE06's gap, without excitons, local fields, phonons or spin–orbit coupling", "program": "dft", "known_error": "We have no test on magnets, and in our tests on 54 other crystals with direct gaps over 1.2 eV, it missed the refractive index measured below the gap by 3% on average."}, "notes": ["In a magnet one shift for all transitions is crude, and those within an ion's own shell, which colour many such crystals, are missing. With Tl and Pu, spin–orbit coupling could lower the edge by anything from almost nothing to about 1.2 eV, and no value from this spectrum is corrected for that. If p, d or f levels of Tl and Pu form a band edge, spin–orbit coupling mixes them, which can brighten a weak or forbidden transition, though not one that parity forbids, and can shrink the spread between polarisations. r²SCAN misplaces the f levels of Pu, so the transitions from or to them are unreliable.", "Spin–orbit coupling, which is left out, splits a partly filled f shell, and may change the gap and this spectrum markedly.", "The onsets share the error of HSE06's gap. We have no test on such magnets, and in our tests on four magnetic dioxides of actinides HSE06 missed the measured gap by 0.3 eV on average.", "The remaining notes are on the crystal's structure and ground state.", "A partly filled 5f shell has several states in r²SCAN, and a calculation can end in one that is up to 0.1 eV per atom above the lowest, with another gap and another ranking of the magnetic orders.", "r²SCAN puts the filled 5f levels of plutonium too high and the empty ones too low, so the real gap may be much wider than r²SCAN's, as it was by 1.5 to 2 eV in our tests of three dioxides.", "r²SCAN can choose the wrong magnetic order, or give one to a crystal that really has none."], "caution": "The crystal's structure or ground state is in some doubt; see the notes after the results.", "values": {"refractive_index_at_long_wavelengths": 2.4, "electronic_permittivity": 5.78, "refractive_index_at_589_nm": 2.62, "refractive_index_at_589_nm_by_polarisation": {"across c": 2.61, "along c": 2.63}, "birefringence_at_long_wavelengths": 0.015, "birefringence_at_589_nm": 0.015, "abbe_number": null, "onset_of_direct_absorption_at_1_per_μm_eV": 2.64, "onset_above_band_gap_eV": 0.43, "onset_of_direct_absorption_at_10_per_μm_eV": 3.02, "direct_absorption_at_589_nm_per_μm": 0, "efficiency_of_an_ideal_solar_cell_0.5_μm_thick_by_direct_absorption_percent": 9.2}, "structure": {"cell": {"a": 5.333, "c": 14.588}, "sites": [["Li", "3a", 0, 0, 0], ["Li", "3a", 0, 0, 0.4811], ["Tl", "3a", 0, 0, 0.2088], ["Pu", "3a", 0, 0, 0.702], ["O", "9b", 0.0072, 0.7052, 0.6191], ["O", "9b", 0.0073, 0.3577, 0.4418]], "relaxed_in": "r²SCAN", "starting_structure": "a calculated one from the Alexandria database"}, "ground_state": {"method": "r²SCAN", "program": "dft", "energy_above_hull_meV_per_atom": 65, "magnetic_order": "antiferromagnetic"}, "notes_on_the_results": {"notes": ["Every transition is moved up by 0.97 eV, which makes the least direct gap 2.42 eV, as in HSE06. The band gap in HSE06 is 2.20 eV, and without phonons nothing is absorbed between the two.", "The transition across r²SCAN's least direct gap is weak: its Kane energy 2|p|²/m is 0.01 eV, as a mean over polarisations (0.02 across c and 0.00 along c). That is summed over the 2 transitions within about 0.03 eV of the lowest. The first transition at that point whose mean Kane energy is 1 eV or more lies 2.13 eV higher.", "Some polarisation reaches 1 per μm at 2.60 eV, and at 2.70 eV all of them do, a spread of 0.10 eV. By axis, it is first reached at 2.60 eV across c and 2.70 eV along c.", "Up to 9 eV, the mean ε₂, smoothed by 0.1 eV, has peaks of 5.9 at 3.4 eV and 9.1 at 6.4 eV.", "The mean index rises by 0.2582 from 656 to 486 nm, for an Abbe number of 6.3, which doesn't count, since the crystal absorbs at or near those wavelengths.", "Sunlight (AM1.5G) offers 10.6 mA/cm² above the band gap of 2.20 eV, of which a film 500 nm thick on a mirror, with no reflection at its front, absorbs 5.3 by direct transitions. With only the radiative loss of a perfect absorber with that gap, a film's efficiency would be 9.2%.", "The remaining notes are on the crystal's structure and ground state.", "The ground state's moments on plutonium are the spins alone, without the orbital moments that spin–orbit coupling brings. The real moments on plutonium, and their order, may be quite different, or they may vanish."]}, "run_times": {"this_property": ["HSE06 single point, 2 runs (20 atoms, 32 k-points, spin-polarised): 74 to 86 s each on 16 vCPUs (AMD EPYC).", "PBEsol+U single point, 2 runs (20 atoms, 16 k-points, spin-polarised): 7 to 9 s each on 4 vCPUs (AMD EPYC).", "PBEsol+U search for the lowest filling of the orbitals (20 atoms, 16 k-points, spin-polarised, light settings): 5 s on 4 vCPUs (AMD EPYC).", "r²SCAN single point with independent-particle optics, 2 runs (20 atoms, 196 k-points, spin-polarised): 29 s (1 k-point for the optics, 50 empty bands) and 35 min (79 empty bands, k·p interpolation between the k-points) on 16 vCPUs.", "Together these used 10 vCPU-hours."]}}